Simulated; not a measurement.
{"formula": "Nb8In", "space_group": "I4/mmm", "property": "Bader charges", "method": {"name": "r²SCAN, with Bader's analysis of the density", "program": "our DFT code", "known_error": "In our tests on over 100 crystals, our DFT code's and VASP's mean charges of an element differed by 0.01 e in the median, and by about 0.3 e at most, in perchlorates, where our DFT code's match a calculation with all the electrons."}, "notes": ["A Bader charge is not an oxidation state: in a salt it's usually smaller, and in an alloy it also counts how the atoms share the space.", "Our own script averages the atoms' charges, and gives any maximum of the density on a bond between two like atoms of a non-metal or metalloid to those atoms.", "Electrons between the atoms, as in an electride, count as an atom's unless the density has a maximum there."], "structure": {"cell": {"a": 9.907, "c": 3.383}, "sites": [["Nb", "8h", 0.329, 0.329, 0], ["Nb", "8i", 0.3344, 0, 0], ["In", "2a", 0, 0, 0]], "relaxed_in": "r²SCAN", "starting_structure": "a calculated one from the Alexandria database"}, "values": {"mean_charges_e": {"Nb": 0.09, "In": -0.74}, "mean_basin_volumes_Å3": {"Nb": 18.1, "In": 21.4}}, "ground_state": {"method": "r²SCAN", "program": "our DFT code", "energy_above_hull_meV_per_atom": 27, "magnetic_order": "none"}, "run_times": {"this_property": ["Our DFT code, r²SCAN single point with Bader charges (9 atoms, 648 k-points): 28 s on 4 vCPUs (AMD EPYC)."]}}